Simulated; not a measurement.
{"film": "amorphous Ga–Zn oxide (Ga:Zn = 1:1)", "defect": "an oxygen vacancy", "method": "Plane-wave PAW DFT in VASP 6.6.1, with the potentials In_d, Ga_d_GW, Zn, O and H, at 450 eV, in a periodic amorphous cell of about 72 metal atoms, made self-consistent at the one k-point (¼, ¼, ¼). Each run begins with a rough one in PBEsol, which in a charged cell gives a BRMIX warning, as it starts from neutral atoms. Every run is a single point at a structure that r²SCAN relaxed in our DFT code, in a cell that a learned potential had quenched. A defect's structure is a minimum from a search about one site. It needn't be the lowest there, nor its charge the stable one. The cell has one defect for about 100 O, and a uniform background cancels any charge. Its O are matched to the perfect film's by the least movement, which also names any vacant site, and a distance from the defect is from the nearest of that site and its H. The O K edge is the absorption of X-rays by one O's 1s electron, in the dipole approximation, as the mean of three polarisations. The cell is made self-consistent, without spin, with a whole 1s electron or half of one taken from that O and from the cell, in the meta-GGA r²SCAN or LAK. With that density held, the empty levels are found at four special k-points. A line's energy is its level, plus the cost in total energy of the whole hole in the same functional, plus one constant for each method, which puts crystalline ZnO's highest peak at 537.6 eV, the median of seven published spectra, which span 1.1 eV. Lines are Gaussians, 1 eV wide at half height, and there are no vibrations or excitations of a second electron. Everything is for 528 to 548 eV. The edge is where the cross-section first reaches 0.25 Mb, the mean energy is weighted by it, and a peak is a maximum that stands out by 3% of the highest. An initial-state shift is the depth of r²SCAN's 1s level with no hole, less the mean in the perfect cell. For that, the levels of the half of the atoms that lie furthest from the defect are aligned with the perfect cell's. The O is the hydroxyl's, or at a vacancy the one within 4 Å whose level the vacancy changes most, up or down. It's compared with the O at the same site of the perfect film. A film's spectrum would be the mean over all its O. The initial-state shifts aren't corrected for the charged defect's periodic images or background. In, Ga and Zn count as bonded to O within 2.65, 2.35 and 2.5 Å, and to H within 2.45, 2.2 and 2.25, and H to O within 1.3.", "film's_making": "The film is modelled by 8 cubic, periodic and stoichiometric cells of 162 atoms, with no surface and no hydrogen of their own. A learned potential cooled each from a melt, at 10 K/ps from 1,900 to 700 K, at no pressure. r²SCAN relaxed the cells to zero pressure, though a cube keeps a shear stress of about 1 GPa, and aged them: it put a vacancy (neutral, and +2) or a proton at each O, or a hydride beside each metal atom, relaxed, undid that and relaxed again, and kept any form that was over 0.04 eV lower with no O–O or metal–metal bond. A wider search can still find lower ones. A sputtered or ALD film isn't made so, and its structure may differ.", "known_errors": "At three sites in r²SCAN with a whole hole, a 3×3×3 mesh in place of the four k-points changed the cross-section by 1% on average, and moved the edge and peaks by at most 0.1 eV, though a faint peak can come or go. No larger cell was tried, and no second code has repeated a spectrum.", "lab_check": "Six measured peaks of crystalline β-Ga₂O₃, In₂O₃ and Mg(OH)₂ were compared with our nearest ones. On the scale that we had fixed beforehand, from the highest peaks of ZnO and MgO, r²SCAN's with a whole hole were 1.0 eV off on average, or 30% of the peaks' spacing, which misses our bar of 15%. That matched different peaks of MgO, so after seeing the spectra we set the scale here on ZnO alone. On it the miss is 0.5 eV (15%) with a whole hole in either functional, which is no fresh test. Half a hole does as well on the oxides, but gives no separate first peak in the hydroxide. The heights weren't checked, and we found no measured spectrum of a film like these or of a defect.", "series": "O K edges: oxygen vacancies in amorphous Ga–Zn oxide (Ga:Zn = 1:1)", "cell": {"name": "cell 8, site 138", "atoms_with_no_defect": "Ga36 Zn36 O90", "side_Å": 12.65, "film's_density_g/cm³": 5.17}, "charge": "+2", "metals_about_the_vacant_site_in_the_perfect_film": "Zn4", "atoms_within_4_Å_of_the_defect_or_described_below,_by_their_numbers_in_this_cell,_xyz_in_Å": "the vacant site: 0.00 0.00 0.00; O 120: -1.19 -0.64 -0.66; Zn 68: -0.95 -0.97 1.24; O 157: 0.65 1.70 -0.73; Zn 54: -0.45 1.93 0.79; Zn 69: 2.22 0.65 -0.78; Zn 45: -0.07 -1.33 -2.17; O 82: 0.71 -2.33 1.24; O 118: 2.07 -1.23 -1.44; Ga 24: -0.21 1.81 -2.34; Ga 0: -2.69 0.06 -1.44; O 126: -0.18 -0.21 3.04; O 105: 0.99 2.30 1.94; Ga 13: 1.82 -2.73 -0.27; O 130: 0.47 0.43 -3.31; O 133: -2.21 2.19 1.31; O 81: -2.05 1.69 -2.15; O 121: 0.35 -3.12 -1.54; Zn 52: 1.42 -1.42 2.93; O 103: -2.52 -1.83 1.94; O 139: 3.86 0.88 0.15; Zn 58: 1.14 1.34 3.57", "about_this_form": ["The perfect film here is a lower form of the cell, to which the search for this defect led."], "O": "atom 120", "is": "the most changed O within 4 Å", "neighbours_(and_how_many_O_each_metal_has)": "Ga at 1.83 Å (4 O), Zn at 1.94 Å (4 O), Zn at 2.01 Å (5 O)", "from_the_defect_Å": 1.5, "in_the_perfect_film": "Ga at 1.83 Å (4 O), Zn at 1.97 Å (4 O), Zn at 2.03 Å (5 O)", "moved_from_there_Å": 1.47, "initial-state_shift_in_r²SCAN_eV": -0.09, "of_which_the_change_from_the_perfect_film_eV": 0.47, "absorption_in_the_perfect_film": {"cross-section_in_Mb_at_every_0.5_eV_from_528_eV": {"r²SCAN, whole hole": "0.00 0.00 0.00 0.00 0.00 0.03 0.10 0.20 0.37 0.56 0.79 0.95 0.95 0.85 0.72 0.71 0.77 0.69 0.59 0.57 0.66 0.75 0.71 0.63 0.60 0.64 0.67 0.64 0.59 0.50 0.41 0.35 0.32 0.31 0.29 0.27 0.26 0.26 0.29 0.34 0.38", "r²SCAN, half a hole": "0.00 0.00 0.00 0.00 0.01 0.05 0.11 0.21 0.32 0.47 0.67 0.89 1.04 1.00 0.84 0.84 0.85 0.78 0.70 0.71 0.80 0.81 0.77 0.72 0.72 0.79 0.88 0.90 0.80 0.64 0.51 0.45 0.42 0.39 0.35 0.31 0.30 0.31 0.33 0.37 0.42", "LAK, whole hole": "0.00 0.00 0.00 0.00 0.01 0.04 0.11 0.22 0.37 0.55 0.79 0.93 0.91 0.82 0.70 0.69 0.74 0.65 0.56 0.54 0.64 0.74 0.69 0.61 0.57 0.61 0.64 0.62 0.57 0.49 0.41 0.35 0.32 0.31 0.29 0.26 0.25 0.25 0.29 0.33 0.39"}, "peaks_in_eV_(and_Mb)": {"r²SCAN, whole hole": "533.7 (0.97), 536.0 (0.77), 538.6 (0.75), 541.0 (0.67)", "r²SCAN, half a hole": "534.1 (1.05), 535.8 (0.86), 538.2 (0.82), 541.3 (0.91)", "LAK, whole hole": "533.6 (0.94), 535.9 (0.74), 538.5 (0.74), 541.0 (0.64)"}, "edge_eV": {"r²SCAN, whole hole": 531.66, "r²SCAN, half a hole": 531.69, "LAK, whole hole": 531.62}, "mean_energy_eV": {"r²SCAN, whole hole": 538.43, "r²SCAN, half a hole": 538.73, "LAK, whole hole": 538.41}}, "absorption_with_the_defect": {"cross-section_in_Mb_at_every_0.5_eV_from_528_eV": {"r²SCAN, whole hole": "0.00 0.00 0.00 0.00 0.00 0.01 0.03 0.11 0.33 0.61 0.75 0.80 0.82 0.89 0.95 0.89 0.81 0.89 0.99 0.89 0.69 0.61 0.57 0.49 0.42 0.37 0.35 0.36 0.41 0.47 0.48 0.40 0.33 0.34 0.41 0.48 0.48 0.45 0.41 0.42 0.44", "r²SCAN, half a hole": "0.00 0.00 0.00 0.00 0.00 0.02 0.06 0.18 0.37 0.52 0.61 0.66 0.75 0.91 0.99 0.90 0.91 1.03 1.17 1.11 0.98 0.92 0.78 0.63 0.55 0.48 0.45 0.47 0.52 0.57 0.54 0.46 0.41 0.44 0.52 0.56 0.54 0.49 0.48 0.51 0.48", "LAK, whole hole": "0.00 0.00 0.00 0.00 0.00 0.01 0.04 0.15 0.38 0.62 0.73 0.78 0.80 0.88 0.93 0.87 0.80 0.88 0.96 0.85 0.65 0.58 0.54 0.46 0.40 0.37 0.34 0.35 0.39 0.45 0.46 0.39 0.33 0.34 0.41 0.47 0.47 0.44 0.41 0.42 0.43"}, "peaks_in_eV_(and_Mb)": {"r²SCAN, whole hole": "534.9 (0.95), 537.0 (0.99), 542.8 (0.49), 545.8 (0.49)", "r²SCAN, half a hole": "534.9 (1.00), 537.1 (1.18), 542.6 (0.58), 545.5 (0.56)", "LAK, whole hole": "534.9 (0.93), 537.0 (0.96), 542.8 (0.47), 545.7 (0.48)"}, "edge_eV": {"r²SCAN, whole hole": 531.85, "r²SCAN, half a hole": 531.69, "LAK, whole hole": 531.75}, "mean_energy_eV": {"r²SCAN, whole hole": 538.68, "r²SCAN, half a hole": 538.98, "LAK, whole hole": 538.63}}, "change_from_the_perfect_film_eV": {"edge": {"r²SCAN, whole hole": 0.19, "r²SCAN, half a hole": 0.0, "LAK, whole hole": 0.13}, "mean energy": {"r²SCAN, whole hole": 0.25, "r²SCAN, half a hole": 0.26, "LAK, whole hole": 0.23}}, "run_times": ["r²SCAN ground state, with core levels and field gradients, in VASP, 2 runs (161 to 162 atoms): 584 to 627 s each on 16 vCPUs (AMD EPYC, Intel Xeon).", "r²SCAN single point with a core hole, and its absorption at that density, in VASP, 2 runs (161 to 162 atoms): 1,472 to 2,277 s each on 16 vCPUs (AMD EPYC, Intel Xeon).", "r²SCAN single point with half a core hole, and its absorption at that density, in VASP, 2 runs (161 to 162 atoms): 1,285 to 1,398 s each on 16 vCPUs (Intel Xeon).", "LAK single point with a core hole, and its absorption at that density, in VASP, 2 runs (161 to 162 atoms): 1,101 to 2,113 s each on 16 vCPUs (AMD EPYC, Intel Xeon).", "LAK ground state, with core levels and field gradients, in VASP, 2 runs (161 to 162 atoms): 548 to 821 s each on 16 vCPUs (AMD EPYC, Intel Xeon)."]}